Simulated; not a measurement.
{"formula": "PbPuO5", "space_group": "C2/c", "property": "magnetic ground state among collinear orders", "method": {"name": "r²SCAN", "program": "dft", "known_error": "On compounds of Ce, Yb and the actinides in our tests, it told rightly whether a magnet has a net moment or is an antiferromagnet in 29 of 41, and gave moments to 30 of 43 that have no magnetic order."}, "notes": ["The moments are spins alone, and a site's is that within a sphere whose radius is about 0.4 of its atom's shortest bond.", "A label such as O1 counts that element's sites, in the structure's order.", "The values leave out spin–orbit coupling.", "With spin–orbit coupling a gap in r²SCAN is usually too narrow, so it needn't be nearer the real one than the gap without."], "caution": "Some of these results are doubtful; see the notes after them.", "structure": {"cell": {"a": 9.608, "b": 6.675, "c": 8.444, "beta": 115.9}, "sites": [["Pb", "4e", 0, 0.442, 0.25], ["Pu", "4a", 0, 0, 0], ["O", "4e", 0, 0.0873, 0.25], ["O", "8f", 0.0195, 0.2782, 0.9736], ["O", "8f", 0.2106, 0.0334, 0.61]], "relaxed_in": "r²SCAN", "starting_structure": "a calculated one from the Alexandria database"}, "values": {"magnetic_order": "ferrimagnetic", "kind_of_order_is_decided_in_this_method": true, "net_moment_μB_per_formula_unit": 0.0, "site_moments_μB": {"Pu": 0.09, "O1": -0.04}, "list_of_orders": [{"order": "weak moments", "energy_meV_per_magnetic_atom": 0}, {"order": "no moments", "energy_meV_per_magnetic_atom": 42}]}, "ground_state": {"method": "r²SCAN", "program": "dft", "energy_above_hull_meV_per_atom": 228}, "notes_on_the_results": {"notes": ["By their coarse meshes of k-points, the list's energies can be several meV off.", "The pairs that O bridges at over 140° are Pu–O–Pu at 4.22 Å (149°). The sites' moments are cancelled by an opposed spin that is spread over the other atoms and between them.", "This is the lowest state found from two collinear starts. The list's distances and energies, per Pu, are from rougher runs with fewer k-points, on the structure relaxed from parallel spins. With the two compared states relaxed and with the full k-points, the best other state whose large spins aren't parallel, which has no moments, lies 36 meV per Pu higher.", "Where a spin is spread over several atoms, as here, the gap in r²SCAN was typically about half of HSE06's in our tests."]}}